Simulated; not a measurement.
{"formula": "SnTeSe4", "space_group": "C2/m", "property": "one free layer's structure and bands, and the energy to peel it off the crystal", "method": {"name": "r²SCAN+rVV10, with HSE06 for the gap that is marked so", "program": "dft", "known_error": "In our tests its exfoliation energies lay within the wide scatter of measurements for three crystals and 35% under the one measurement for a fourth, the gaps of 11 monolayers were on average a fifth narrower than tunnelling spectra give on a substrate (which itself narrows them), and the ionisation energies of three dichalcogenides were within 0.15 eV of the usual values on a substrate, so that with the narrow gaps their affinities came out 0.4 to 0.6 eV too large, while wide-gap BN's ionisation energy was 1.5 eV too small. Those tests were all without HSE06."}, "notes": ["Here k is in the reciprocal vectors of the layer's cell.", "The layer's other figures leave out spin–orbit coupling.", "The shortest contact between the crystal's layers is Se–Se.", "The layer was relaxed with about 14 Å of vacuum between its images, keeping its symmetry, and wasn't tested for distortions or unstable vibrations. Its cell is converged to about 0.3% by its stress, with any steps made between relaxations in fixed cells.", "The space group and the ground state are the bulk crystal's, as are the sizes of the errors in the later notes, though their warnings about the method hold for the layer too."], "caution": "Some of these results are doubtful; see the notes after them.", "values": {"exfoliation_energy_meV_per_Å2": 18.3, "exfoliation_energy_meV_per_atom": 80, "layer_band_gap_eV": 0.56, "layer_gap_is_direct": false, "layer_least_direct_gap_eV": 0.99, "layer_valence_top_at": "a point near k = (0.14, 0.5)", "layer_conduction_bottom_at": "S", "layer_band_gap_hse06_eV": 0.87, "layer_band_gap_with_spin_orbit_eV": 0.57, "layer_ionisation_energy_eV": 5.71, "layer_electron_affinity_eV": 5.15, "layer_magnetic_order": "none", "layer_thickness_between_outermost_nuclei_Å": 3.28, "layer_strain_when_freed_percent": {"least": -0.2, "greatest": -0.1}, "layer_spacing_in_the_crystal_Å": 6.25, "shortest_contact_between_layers_Å": 3.74}, "structure": {"free_layer": {"layer_group_in_its_standard_setting": "p2/m11", "cell": {"a": 3.873, "b": 6.703, "gamma": 90.0}, "columns": ["element", "x", "y", "height_Å"], "atoms": [["Sn", 0.0, 0.0, 0.0], ["Te", 0.5, 0.5, 0.0], ["Se", 0.0, 0.3231, -1.641], ["Se", 0.5, 0.8437, -1.599], ["Se", 0.5, 0.1563, 1.599], ["Se", 0.0, 0.6769, 1.641]], "relaxed_in": "r²SCAN+rVV10"}, "bulk_crystal": {"cell": {"a": 12.688, "b": 3.883, "c": 6.71, "beta": 100.12}, "sites": [["Sn", "2a", 0, 0, 0], ["Te", "2d", 0, 0.5, 0.5], ["Se", "4i", 0.1316, 0, 0.3676], ["Se", "4i", 0.3716, 0, 0.114]], "relaxed_in": "r²SCAN+rVV10", "starting_structure": "a calculated one from the Open Quantum Materials Database"}}, "ground_state": {"method": "r²SCAN+rVV10", "program": "dft", "energy_above_hull_meV_per_atom": 15, "magnetic_order": "none"}, "notes_on_the_results": {"notes": ["Where the edges lie is less sure than the gap, since other valleys may come close.", "In HSE06, by the DFT code, at the same positions and without spin–orbit coupling, the layer's gap is 0.87 eV, indirect by 0.42 eV. The crystal's gap in HSE06 is 0.48 eV.", "In the DFT code's r²SCAN+rVV10, the layer's gap is 0.57 eV with spin–orbit coupling and 0.56 eV without.", "The remaining notes are on the crystal's structure and ground state.", "The crystal's relaxation began in space group P-1 with 6 atoms in the primitive cell, and ended within 0.03 Å of the higher symmetry of space group C2/m.", "In r²SCAN+rVV10, a gap as narrow as this crystal's is often half the real one, or less."]}, "run_times": {"this_property": ["r²SCAN+rVV10 single point, 7 runs (6 atoms, 240 k-points): 6 to 11 s each on 16 vCPUs (AMD EPYC), summing to 51 s.", "r²SCAN+rVV10 single point, 3 runs (6 atoms): from 10 s (30 k-points) to 17 s (40 k-points, cell with vacuum) on 4 vCPUs (AMD EPYC), summing to 39 s.", "r²SCAN+rVV10 relaxation in a fixed cell, 4 runs (6 atoms, 40 k-points, cell with vacuum): from 8 s (4 steps) to 9 s (5 steps) on 16 vCPUs (AMD EPYC), summing to 35 s.", "r²SCAN+rVV10 single point with band energies, 2 runs (6 atoms, 40 k-points, bands at 84 k-points, cell with vacuum): 12 to 14 s each on 16 vCPUs (AMD EPYC).", "r²SCAN+rVV10 single point with band energies, 4 runs (6 atoms, 40 k-points, cell with vacuum): from 17 s to 19 s (both of those: bands at 30 k-points) on 4 vCPUs (AMD EPYC), summing to 73 s.", "HSE06 single point with band energies (6 atoms, 32 k-points, bands at 5 k-points, cell with vacuum): 20 s on 32 vCPUs (AMD EPYC).", "HSE06 single point with band energies (6 atoms, 96 k-points, bands at 10 k-points): 28 s on 16 vCPUs (AMD EPYC).", "r²SCAN+rVV10+SOC single point with band energies (6 atoms, 30 k-points, bands at 13 k-points): 11 s on 16 vCPUs (AMD EPYC).", "Together these used 58 vCPU-minutes."]}}